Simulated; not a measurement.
{"formula": "Sr2MgAu4Sn3", "space_group": "P-4m2", "property": "optical response and colour of a metal", "method": {"name": "r²SCAN", "program": "dft", "known_error": "In our tests on 21 metals, its reflectance near 633 nm missed the measured one by 4 percentage points in the median, but by 19 to 28 in copper, TiN and AuAl₂, and in an earlier test by 38 in VN."}, "notes": ["The spectrum is that of independent particles, without local fields or spin–orbit coupling. The free electrons' damping isn't calculated, but taken as 0.1 eV. The transitions between bands are smeared by 0.1 eV, and their lifetimes, which would smooth peaks and dips, are left out.", "A reflectance is a flat surface's at normal incidence, and the colour is that of its mirror reflection in daylight. They and ε are means over polarisations. The film is free-standing and has that mean ε, and the sunlight is AM1.5G. The sphere is far smaller than the wavelength, and a value for a range is a mean over photon energy.", "r²SCAN puts the filled d bands of Au too high, so any transitions from them begin too low, in a true metal by some tenths of an eV.", "The lowest plasmon is taken as the first energy at which ε₁ rises through zero with an ε₂ under 2, or under 5 if that zero is sharp. The strongest peak of energy loss can lie far higher. Over 8 eV ε₁ often grazes zero, so the plasmon can be many eV wide, and another zero could have counted. Its energy hasn't been tested against measurement."], "values": {"unscreened_plasma_energy_of_free_electrons_eV": 4.8, "least_unscreened_plasma_energy_over_polarisations_eV": 4.74, "polarisation_of_plasmon_and_onset": "none, as they are those of the mean ε", "lowest_plasmon_eV": 11.48, "interband_onset_eV": null, "reflectance_percent": {"450 nm": 52, "550 nm": 58, "633 nm": 57, "650 nm": 56}, "permittivity_at_633_nm": {"ε1": -2.2, "ε2": 17}, "interband_ε2": {"0.5 eV": 59, "0.75 eV": 29, "1 eV": 18, "1.25 eV": 18, "1.5 eV": 17, "2 eV": 16, "3 eV": 10, "5 eV": 5.7}, "plasmonic_quality_−ε1/ε2_at_633_nm": 0.13, "colour_CIELAB": {"L*": 80, "a*": -2, "b*": 5, "C*": 5}, "sunlight_absorbed_by_an_opaque_piece_percent": 39, "daylight_through_a_10_nm_film_percent": 27, "width_of_hyperbolic_range_eV": 0.0, "absorption_of_a_small_sphere_in_water_um2_per_um3": {"400 to 700 nm": 20, "700 to 1350 nm": 6.9}, "mean_interband_ε2_from_800_to_2500_nm": 25}, "structure": {"cell": {"a": 4.678, "c": 11.25}, "sites": [["Sr", "2g", 0, 0.5, 0.262], ["Mg", "1a", 0, 0, 0], ["Au", "1c", 0.5, 0.5, 0.5], ["Au", "1d", 0, 0, 0.5], ["Au", "2g", 0, 0.5, 0.8704], ["Sn", "1b", 0.5, 0.5, 0], ["Sn", "2g", 0, 0.5, 0.6315]], "relaxed_in": "r²SCAN", "starting_structure": "a calculated one from the Alexandria database"}, "ground_state": {"method": "r²SCAN", "program": "dft", "energy_above_hull_meV_per_atom": 21, "magnetic_order": "none"}, "notes_on_the_results": {"notes": ["The free electrons' plasma energy is 4.80 eV (4.8 across c and 4.7 along c). With the transitions between bands, the lowest plasmon lies at 11.48 eV, where the mean ε₁ rises through zero and ε₂, with the free electrons' part, is 1.2.", "The mean ε₂ of the transitions between bands is already over 1 at 0.3 eV, the lowest energy that is looked at, so no onset is given. A clear window, in which it stays under 1 just above the plasmon, is looked for only where the plasmon lies under 5 eV.", "At 633 nm, by axis, ε is 2.5 + 19i across c and −12 + 13i along c. Depending on the polarisation, it reflects 51% across c and 69% along c, a contrast of 18 points.", "The absorption of a small sphere of it in water has no strong, clear peak between 0.5 and 5 eV, but rises to 81 μm² per μm³ by 5 eV. The sphere's plasmon needs ε₁ near −3.5 and a small ε₂.", "From 1.39 eV to 2.28 eV, ε₁ is negative for one polarisation and positive for another. But to count as hyperbolic it has to be larger in size than ε₂ in both, and no such range is 0.05 eV wide. Within that stretch it comes nearest at 1.84 eV, where ε is 3.5 + 17i across c and −11 + 16i along c."]}, "run_times": {"this_property": ["r²SCAN single point with independent-particle optics (10 atoms, 256 k-points, 128-point k-mesh for the optics, 156 bands, k·p interpolation between the k-points): 3.4 min on 4 vCPUs (AMD EPYC)."]}}